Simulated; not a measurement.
{"formula": "K2HgNp3O12", "space_group": "C2/m", "property": "Bader charges", "method": {"name": "r²SCAN, with Bader's analysis of the density", "program": "our DFT code", "known_error": "In our tests on over 100 crystals, our DFT code's and VASP's mean charges of an element differed by 0.01 e in the median, and by about 0.3 e at most, in perchlorates, where our DFT code's match a calculation with all the electrons."}, "notes": ["Sites are numbered by element in the order of the structure's list, and are given only where an element's atoms differ by 0.05 e or more.", "A Bader charge is not an oxidation state: in a salt it's usually smaller, and in an alloy it also counts how the atoms share the space.", "Our own script averages the atoms' charges, and gives any maximum of the density on a bond between two like atoms of a non-metal or metalloid to those atoms.", "The values leave out spin–orbit coupling.", "The remaining notes are on the crystal's structure and ground state.", "A partly filled 5f shell has several states in r²SCAN, and a calculation can end in one that is up to 0.1 eV per atom above the lowest, with another gap and another ranking of the magnetic orders. An order of the 5f electrons can distort a crystal far more here than it really does: in our tests it strained a cubic one by 3.5%.", "The ground state's moments on neptunium are the spins alone, without the orbital moments that spin–orbit coupling brings. The real moments on neptunium, and their order, may be quite different, or they may vanish.", "r²SCAN puts the filled 5f levels of neptunium too high and the empty ones too low, so the real gap may be much wider than r²SCAN's, as it was by 1.5 to 2 eV in our tests of three dioxides.", "With spin–orbit coupling a gap in r²SCAN is usually too narrow, so it needn't be nearer the real one than the gap without.", "r²SCAN can choose the wrong magnetic order, or give one to a crystal that really has none."], "caution": "The crystal's structure or ground state is in some doubt; see the notes after the results.", "values": {"mean_charges_e": {"K": 0.92, "Hg": 1.09, "Np": 2.93, "O": -0.98}, "charges_of_unlike_sites_e": {"Np1": 2.84, "Np2": 2.97, "O1": -0.99, "O2": -1.04, "O3": -1.05, "O4": -0.86}, "mean_basin_volumes_Å3": {"K": 22.5, "Hg": 20.7, "Np": 13.6, "O": 16.5}}, "structure": {"cell": {"a": 13.017, "b": 7.907, "c": 7.082, "beta": 118.42}, "sites": [["K", "4i", 0.3344, 0, 0.558], ["Hg", "2a", 0, 0, 0], ["Np", "2c", 0, 0, 0.5], ["Np", "4e", 0.25, 0.25, 0], ["O", "4i", 0.0847, 0, 0.3213], ["O", "4i", 0.2553, 0, 0.112], ["O", "8j", 0.1134, 0.1876, 0.6878], ["O", "8j", 0.1457, 0.304, 0.09]], "relaxed_in": "r²SCAN", "starting_structure": "a calculated one from the Alexandria database"}, "ground_state": {"method": "r²SCAN", "program": "our DFT code", "energy_above_hull_meV_per_atom": 58, "magnetic_order": "ferromagnetic", "kind_of_order_is_decided_in_this_method": false}, "notes_on_the_results": {"notes": ["The basins leave out 5% of the cell, where the density is under 0.001 electrons per bohr³.", "The remaining notes are on the crystal's structure and ground state.", "The crystal's relaxation moved far from the starting structure.", "The crystal's relaxation began in space group R-3m with 18 atoms in the primitive cell, and didn't keep that symmetry.", "The magnetic order is undecided, since the lowest states are too close to rank with confidence."]}, "run_times": {"this_property": ["Our DFT code, r²SCAN single point with Bader charges (18 atoms, 120 k-points, spin-polarised): 59 s on 16 vCPUs (Intel Xeon)."]}}